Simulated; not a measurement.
{"formula": "Ta4W5Mo4", "space_group": "C2/m", "property": "orbital make-up of the electronic states", "method": {"name": "r²SCAN, with Löwdin's projections of the states", "program": "our DFT code", "known_error": "In our tests on 61 crystals, our DFT code and VASP agreed within 0.05 eV on a centre and 1 point on a share nine times in ten, but another choice of orbitals often changes a share by 10 to 60% of itself, and typically moves a centre by 0.1 eV, or by 0.3 for an early metal's d and 0.7 for a metal's p."}, "notes": ["Our DFT code projects the states on free atoms' orbitals, made orthogonal by Löwdin's method, and our own script averages over energy, so counts and shares are approximate.", "A shell's centre is the mean energy of the middle 80% of its filled states, over all its element's atoms, and its marks are the means around their 10% and 90% points. Its count includes its share of the bonds, so a formally empty shell has one too.", "Energies are from the Fermi level, and states are counted down to −17 eV. A shell may have gaps between its marks, so its centre is a mean and needn't be a level. Weight in a distant band can pull a mark far out, and the centre too.", "Densities of states are of both spins, and are converged to about 5%, except beside narrow peaks and in dips. Those at the Fermi level are averaged over about 0.1 eV, so beside a steep edge they take in its tail.", "The rest of the states lies in shells that aren't named, such as most elements' outer s, or in no orbital, as between the atoms. Most metals' empty p shells aren't projected on, so their neighbours' counts and shares take in part of that weight.", "These states are calculated without spin–orbit coupling, which would split Ta 5d and W 5d."], "values": {"filled_shells": {"Ta 5d": {"electrons_per_atom": 4.0, "centre_eV": -2.23, "lower_mark_eV": -4.4, "upper_mark_eV": -0.6}, "W 5d": {"electrons_per_atom": 4.9, "centre_eV": -2.65, "lower_mark_eV": -4.6, "upper_mark_eV": -0.9}, "Mo 4d": {"electrons_per_atom": 5.3, "centre_eV": -2.49, "lower_mark_eV": -4.6, "upper_mark_eV": -0.8}}, "states_at_the_fermi_level_per_eV_per_atom": 0.42, "mean_states_per_eV_per_atom_in_ranges_from_the_fermi_level": {"−1.5 to 0 eV": 1.03, "−0.3 to 0 eV": 0.47, "0 to 0.3 eV": 0.39, "0 to 1.5 eV": 0.51}, "shares_at_the_fermi_level_percent": {"W 5d": 28, "Ta 5d": 25, "Mo 4d": 25, "the rest": 21}, "states_at_the_fermi_level_per_eV_per_atom_of_its_element": {"Ta 5d": 0.35, "W 5d": 0.31, "Mo 4d": 0.34}}, "structure": {"cell": {"a": 13.188, "b": 4.527, "c": 8.319, "beta": 121.11}, "sites": [["Ta", "4i", 0.0764, 0, 0.6982], ["Ta", "4i", 0.3811, 0, 0.4615], ["W", "2a", 0, 0, 0], ["W", "4i", 0.3098, 0, 0.7707], ["W", "4i", 0.4604, 0, 0.1482], ["Mo", "4i", 0.1537, 0, 0.3821], ["Mo", "4i", 0.2307, 0, 0.076]], "relaxed_in": "r²SCAN", "starting_structure": "a calculated one from the Alexandria database"}, "ground_state": {"method": "r²SCAN", "program": "our DFT code", "energy_above_hull_meV_per_atom": 50, "magnetic_order": "none"}, "notes_on_the_results": {"notes": ["Within 1.5 eV of the Fermi level the density of states, per eV and atom and averaged over about 0.1 eV, is highest (1.63) at −1.25 eV. It stays above half of that from −2.98 to −0.53 eV, which reaches beyond those 1.5 eV. Within 1.5 eV of the Fermi level it is lowest (0.36) at +0.35 eV."]}, "run_times": {"this_property": ["Our DFT code, r²SCAN single point with density of states (13 atoms, 9×9×9 k-mesh, 17×17×17 k-mesh for the density of states): 2.3 min on 16 vCPUs (AMD EPYC)."]}}